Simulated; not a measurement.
{"formula": "SrMoON2", "space_group": "Pmc2_1", "property": "effective masses", "method": {"name": "r²SCAN without spin–orbit coupling or phonons, as the bare bands' conductivity masses, averaged over each edge's carriers at 300 K", "program": "The DFT code and BoltzTraP2 26.3.1"}, "notes": ["A carrier's mass is the harmonic mean over directions.", "The distance to the next band is the least at one k-point, among the states within 0.1 eV of the edge.", "Coordinates of k are in the reciprocal axes of the conventional cell."], "caution": "Some of these results are doubtful; see the notes after them.", "structure": {"cell": {"a": 3.722, "b": 6.117, "c": 5.998}, "sites": [["Sr", "2b", 0.5, 0.1789, 0], ["Mo", "2a", 0, 0.3084, 0.5001], ["O", "2a", 0, 0.073, 0.7069], ["N", "2a", 0, 0.4574, 0.168], ["N", "2b", 0.5, 0.2494, 0.4243]], "relaxed_in": "r²SCAN", "starting_structure": "a calculated one from the Open Quantum Materials Database"}, "values": {"electron_mass_mₑ": 0.8, "electron_masses_by_direction_mₑ": {"along a": 0.4, "along c": 0.94, "along b": 5.2}, "electron_density_of_states_mass_mₑ": 1.3, "effective_density_of_conduction_states_at_300_K_per_cm3": 3.6e+19, "conduction_bottom_at": "Γ", "distance_to_the_next_conduction_band_eV": 0.74, "hole_mass_mₑ": 1.3, "hole_masses_by_direction_mₑ": {"along a": 1.2, "along c": 1.3, "along b": 1.3}, "hole_density_of_states_mass_mₑ": 3.4, "effective_density_of_valence_states_at_300_K_per_cm3": 1.6e+20, "valence_top_at": "near k = (0.5, 0.5, 0.45)", "distance_to_the_next_valence_band_eV": 0.0}, "ground_state": {"method": "r²SCAN", "program": "dft", "energy_above_hull_meV_per_atom": 29, "magnetic_order": "none"}, "notes_on_the_results": {"notes": ["The gap of these bands, 0.83 eV, is well under HSE06's with spin–orbit coupling, 1.41, so their edges may be other states than the real ones, or have other shapes.", "The remaining notes are on the crystal's structure and ground state.", "The crystal's relaxation began in space group Pmc2_1 with 20 atoms in the primitive cell, and ended within 0.03 Å of a smaller cell in that group.", "At its size, the gap in r²SCAN is typically 20 to 40% too narrow, by our tests, and can be under half the real one."], "on_the_method": {"known_error": "These bands' gap is far from HSE06's, which our tests don't cover, and a light band's mass can then be off by a factor of two or more."}}, "run_times": {"this_property": ["r²SCAN single point with band energies, 2 runs (10 atoms, 160 k-points): 8 s (bands at 1 k-point) and 21 s (bands at 81 k-points) on 4 vCPUs (Intel Xeon).", "r²SCAN single point with band energies, 5 runs (10 atoms, 160 k-points): from 5 s (bands at 284 k-points) to 18 s (bands at 320 k-points) on 16 vCPUs, summing to 47 s.", "BoltzTraP2, band interpolation and Boltzmann transport (10 atoms, 3 bands, 735 irreducible k-points): 35 s on 4 vCPUs (AMD EPYC).", "Together these used 17 vCPU-minutes."]}}